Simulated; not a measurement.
{"step": "Hf–O + H₂O → Hf–OH + H–O", "site": "one of the stack's own Hf–O bonds", "place": "2.4 Å into the amorphous HfO₂ from interface 1, monolayer WSe₂ under amorphous HfO₂", "stack": "amorphous HfO₂ on monolayer WSe₂", "series": ["the reactions of one bond (at Hf87–O132, one of the stack's own Hf–O bonds) in a stack of amorphous HfO₂ on monolayer WSe₂, by the reagent"], "model": "The clean cell has 210 atoms and is 13.2 × 11.4 Å in the plane. It repeats 6 Å of monolayer WSe₂ and 14 Å of amorphous HfO₂, with no vacuum. The periodic stack alternates unstrained monolayer WSe₂ with amorphous HfO₂, whose outermost O atoms are 12 Å apart, across van der Waals gaps. Two Se atoms have weak bonds, of 3.2 and 3.3 Å, to exposed Hf. The oxide's faces have 2.7 hydroxyl groups per nm². The oxide was melted and quenched alone, between flat walls, on the learned potential NEP89, and then annealed on the learned potential PET-MAD, while a restraint kept the film from polarising along the normal. This one was chosen from 8 that r²SCAN+rVV10 relaxed, by their energies, gaps, built-in fields and odd coordinations. r²SCAN+rVV10 aged it by keeping whichever of 126 local disturbances lowered it, and relaxed its atoms and its period. It is one model of many possible local structures.", "method": "Plane-wave PAW DFT in our DFT code, with waves that fade out about a cutoff of 510 eV and end at 561, the one k-point (¼, ¼, ¼) and 0.01 eV of Gaussian smearing. A model of springs sketched routes for this step, with its possible partners and the sides from which they meet. A learned potential followed those, and proposed 2 routes. The meta-GGA r²SCAN took a single point at each one's top, and relaxed the ends of each, with all atoms free in a fixed lattice. It ran a climbing-image nudged elastic band of five inner images on 1 of them. The screened hybrid HSE06 then relaxed that route's ends and band again. The values in the double range-separated hybrid HISS are single points on HSE06's structures. The values in the GGA RPBE are single points on r²SCAN's structures. In this stack r²SCAN has rVV10 and HSE06 has D3(BJ), and the others have no dispersion. The periodic images of each stage's fitted dipole are removed by this study's own model of layered dielectrics. In the model that corrects for periodic images, the sheet has its bulk crystal's permittivities over one layer's spacing, and a further 0.6 Å of vacuum, with smoothed edges, parts it from the insulator on each side. That width was fitted to the far atoms' potentials in 58 charged states of such stacks with glasses, and in five with h-BN. Every functional's start, top and end were solved with a search for lower electronic states. This is one step at one site of one model, and another mechanism can be lower. The energies have no vibrations, tunnelling or temperature.", "known_errors": "Against 10 measured activation energies of H₂'s reaction with dangling bonds and of the H's loss, with zero-point terms, HSE06 was 0.35 eV off on average (16% of their size). That missed our marks, but beat predicting no change between like cases. The others' mean misses were: HISS 0.36 eV (17%), r²SCAN 0.39 eV (18%). At the Si and Ge of a channel, its barriers counted from H₂ in the gas were on average 0.33 eV too low (21%), and its energies to free an H atom 0.48 eV too high (18%). Some of the measured barriers count from H₂ dissolved in the oxide, which could move that first error by 0.1 eV (6%) either way. Those are all in Si, SiGe, SiC or SiO₂, and no other material's, passivant's or step's energy was checked. In 162 cases drawn at random, a wider search from another seed found a top over 0.1 eV lower in r²SCAN for 11, by up to 1.05 eV (65% of its barrier). In 124 cases, VASP's r²SCAN barrier on the same structures differed by 0.01 eV on average (0.9%).", "notes": ["In HSE06 and r²SCAN the end lies under 0.03 eV below the top, and so is hardly a minimum.", "In r²SCAN another route's end, with the products placed otherwise, lies 0.78 eV under this one's, so the barrier from there is that much higher."], "conventions": "The reaction energy is the end's less the start's. Each is this route's own local minimum, with the reactants or the products side by side, and their lowest form can lie well under it. Atoms keep their numbers in the clean stack, but for added ones and the site's own H, which follow those, and z runs across the layers. Each near atom is given in one periodic image, so a bond may cross the cell's edge. An IAO charge is an atom's charge in our DFT code's intrinsic atomic orbitals.", "bonds_in_HSE06": {"broken": ["O211–H213"], "formed": ["O132–H213"]}, "barrier_eV": {"HSE06": 1.03, "HISS": 1.08, "r²SCAN": 1.03, "RPBE": 1.01}, "reverse_barrier_eV": {"HSE06": 0.02, "HISS": 0.05, "r²SCAN": 0.03, "RPBE": 0.04}, "reaction_energy_eV": {"HSE06": 1.01, "HISS": 1.02, "r²SCAN": 1.0, "RPBE": 0.97}, "eV over the neutral site alone and H₂O in the gas": {"start": {"HSE06": -0.81, "HISS": -0.44, "r²SCAN": -0.83, "RPBE": 0.17}, "top": {"HSE06": 0.23, "HISS": 0.63, "r²SCAN": 0.2, "RPBE": 1.18}, "end": {"HSE06": 0.2, "HISS": 0.58, "r²SCAN": 0.17, "RPBE": 1.14}}, "agreement_of_the_functionals": {"spread_of_the_barrier": "0.07 eV, or 7% of HSE06's barrier", "all_give_the_reaction_energy_one_sign": true}, "paths": {"HSE06": {"distance_along_it_angstrom": [0.0, 0.61, 1.15, 1.81, 2.39, 2.92, 3.51], "uncorrected_energy_eV": [0.0, 0.03, 0.14, 0.37, 0.61, 1.04, 1.01], "lengths_angstrom": {"Hf87–O132": [2.15, 2.15, 2.17, 2.2, 2.3, 2.37, 2.35], "Hf87–O211": [2.29, 2.29, 2.28, 2.27, 2.23, 2.11, 2.05], "O132–H213": [2.88, 2.75, 2.46, 2.05, 1.61, 1.07, 0.99], "O211–H213": [0.96, 0.96, 0.96, 0.97, 0.99, 1.39, 1.73]}}, "r²SCAN": {"distance_along_it_angstrom": [0.0, 0.62, 1.13, 1.77, 2.36, 2.92, 3.51], "uncorrected_energy_eV": [0.0, 0.02, 0.12, 0.34, 0.59, 1.03, 1.0], "lengths_angstrom": {"Hf87–O132": [2.16, 2.16, 2.17, 2.2, 2.29, 2.37, 2.35], "Hf87–O211": [2.28, 2.27, 2.28, 2.27, 2.23, 2.11, 2.05], "O132–H213": [2.85, 2.73, 2.46, 2.08, 1.64, 1.07, 0.99], "O211–H213": [0.96, 0.96, 0.96, 0.97, 1.0, 1.42, 1.79]}}}, "hydrogen's_vibrations_in_r²SCAN": {"moving_atoms_with_all_others_held": ["H213"], "harmonic_modes_per_cm": {"start": [423, 1031, 3689], "top": [814, 1185, 1987], "end": [753, 864, 3242]}, "note": "The top's unstable mode needs atoms that are held here, so it isn't among these, and the top's zero-point term keeps a mode too many.", "zero_point_energy_to_add_eV": {"barrier": {"H": -0.072, "D": -0.051}, "reverse_barrier": {"H": -0.054, "D": -0.038}, "reaction_energy": {"H": -0.018, "D": -0.012}}}, "rates": {"about": "Estimates as (kT/h) exp(−barrier/kT), with any zero-point term above, and with no entropy or tunnelling. They are for atoms that already lie as at that end, so the supply of a reactant isn't in them. A barrier under 0.15 eV has none, nor has a path with no top between its ends, or an end that is held or that lies over a dip. The isotope ratio is from the harmonic partition functions of the modes above. An error of 0.1 eV is a factor of 18 at 125 °C, and of 6 at 400 °C.", "forward at 125 °C": {"log10_per_second": {"HSE06": 0.8, "HISS": 0.2, "r²SCAN": 0.8, "RPBE": 1.0}, "spread_in_decades": 0.8, "rate_over_that_with_D_for_every_moving_H": 2.0}, "forward at 400 °C": {"log10_per_second": {"HSE06": 6.0, "HISS": 5.6, "r²SCAN": 6.0, "RPBE": 6.1}, "spread_in_decades": 0.5, "rate_over_that_with_D_for_every_moving_H": 1.5}}, "electrons_in_HSE06": {"gap of monolayer WSe₂, eV": 1.75, "start": {"iao_charges": {"O211": -0.71, "H212": 0.38, "H213": 0.38, "Hf87": 1.55, "O132": -0.82}}, "top": {"iao_charges": {"O211": -0.82, "H212": 0.39, "H213": 0.37, "Hf87": 1.55, "O132": -0.82}}, "end": {"iao_charges": {"O211": -0.86, "H212": 0.38, "H213": 0.39, "Hf87": 1.55, "O132": -0.8}}}, "ends_in_HSE06": {"start": [{"atom": "O211", "bonds_angstrom": {"H213": 0.958, "H212": 1.018, "Hf87": 2.29}, "bond_angles_degrees": [105.2, 111.9, 114.0]}, {"atom": "H212", "bonds_angstrom": {"O211": 1.018}}, {"atom": "H213", "bonds_angstrom": {"O211": 0.958}}, {"atom": "Hf87", "bonds_angstrom": {"O107": 1.936, "O110": 2.058, "O176": 2.119, "O132": 2.154, "O197": 2.28, "O211": 2.29, "O157": 2.614}}, {"atom": "O132", "bonds_angstrom": {"Hf94": 2.08, "Hf87": 2.154, "Hf73": 2.156}, "bond_angles_degrees": [92.7, 100.1, 149.6]}], "end": [{"atom": "O211", "bonds_angstrom": {"H212": 0.963, "Hf87": 2.05}, "bond_angles_degrees": [114.5]}, {"atom": "H212", "bonds_angstrom": {"O211": 0.963}}, {"atom": "H213", "bonds_angstrom": {"O132": 0.986}}, {"atom": "Hf87", "bonds_angstrom": {"O107": 1.948, "O110": 2.033, "O211": 2.05, "O176": 2.199, "O197": 2.335, "O132": 2.353, "O157": 2.508}}, {"atom": "O132", "bonds_angstrom": {"H213": 0.986, "Hf94": 2.172, "Hf73": 2.341, "Hf87": 2.353}, "bond_angles_degrees": [85.4, 85.7, 97.7, 106.8, 124.4, 146.6]}]}, "near_atoms_in_HSE06_angstrom": {"start": {"H213": [1.37, -1.21, -0.22], "O132": [-0.73, 0.47, 0.82], "O211": [1.92, -0.43, -0.15], "H212": [2.86, -0.79, 0.04], "Hf87": [1.25, 1.06, 1.45], "Hf73": [-0.89, -1.02, 2.37], "O197": [1.16, -1.09, 2.22], "Se18": [0.07, 0.05, -2.73], "Hf94": [-2.74, 0.94, 0.55], "O185": [-2.68, -1.05, 1.46], "O107": [2.38, 2.12, 0.3], "O157": [-0.29, 0.61, 3.52], "O176": [0.29, 2.84, 2.07], "O136": [-2.76, 2.13, 2.15], "O110": [2.83, 0.78, 2.74], "Se30": [3.37, 0.04, -2.72], "O150": [-3.22, 2.65, -0.27], "Se46": [1.71, -2.82, -2.71], "Hf58": [-1.25, 2.48, 3.47], "O195": [4.33, -1.26, 0.36], "Hf72": [2.4, -0.96, 3.87], "H205": [4.79, -0.42, 0.2], "O174": [3.2, -3.55, 1.35], "Hf55": [4.09, 2.6, 1.11], "O161": [3.06, 3.27, 2.87], "Hf51": [5.0, -2.52, 1.78]}, "top, those over 0.1 Å from the start": {"H213": [0.0, 0.0, 0.0], "O132": [-0.74, 0.43, 0.63], "O211": [1.37, -0.1, -0.23], "H212": [1.93, -0.88, -0.15], "Hf87": [1.36, 1.12, 1.49], "Se18": [-0.03, 0.01, -2.77], "Hf94": [-2.82, 0.95, 0.47], "O107": [2.44, 2.25, 0.35], "O157": [-0.27, 0.67, 3.38], "Se30": [3.27, -0.01, -2.7], "O195": [4.47, -1.3, 0.28], "H205": [4.78, -0.4, 0.09]}, "end, those over 0.1 Å from the start": {"H213": [-0.23, 0.04, -0.14], "O132": [-0.74, 0.49, 0.58], "O211": [1.48, -0.21, -0.13], "H212": [2.3, -0.72, -0.17], "Hf87": [1.36, 1.07, 1.46], "Hf94": [-2.86, 0.97, 0.45], "O107": [2.43, 2.25, 0.34], "O157": [-0.29, 0.69, 3.31], "O150": [-3.34, 2.69, -0.33], "Hf58": [-1.24, 2.55, 3.39], "O195": [4.45, -1.28, 0.28], "H205": [4.79, -0.39, 0.1]}}, "run_times": ["r²SCAN relaxation in our DFT code (210 atoms): 117 s on 16 vCPUs (AMD EPYC).", "r²SCAN single point with a search for lower states in our DFT code, 4 runs (210 to 213 atoms): 329 to 684 s each on 32 vCPUs (AMD EPYC).", "sketches of the reaction's routes from a model of springs: 5 s on 2 vCPUs (AMD EPYC).", "searches for saddles and their ends with a learned potential, and not DFT (213 atoms): 59 s on one shared H100.", "r²SCAN single point in our DFT code, 2 runs (213 atoms): 81 to 219 s each on 16 vCPUs (AMD EPYC, Intel Xeon).", "r²SCAN relaxation of a reaction's end in our DFT code, 4 runs (213 atoms): 219 to 705 s each on 16 vCPUs (Intel Xeon, Intel Xeon 6975P-C).", "r²SCAN elastic band in our DFT code (213 atoms): 69 s on one H100.", "HSE06 relaxation in our DFT code (210 atoms): 37 s on one H200.", "HSE06 single point with a search for lower states in our DFT code (210 atoms): 66 s on one H200.", "HSE06 relaxation of a reaction's end in our DFT code, 2 runs (213 atoms): 22 to 29 s each on one H100.", "HSE06 elastic band in our DFT code (213 atoms): 123 s on one H100.", "HSE06 single point with a search for lower states in our DFT code, 3 runs (213 atoms): 65 to 67 s each on one H100.", "HISS single point with a search for lower states in our DFT code, 3 runs (213 atoms): 90 to 107 s each on one H100.", "HISS single point with a search for lower states in our DFT code (210 atoms): 122 s on one H200.", "RPBE single point with a search for lower states in our DFT code (213 atoms): 123 s on 32 vCPUs (AMD EPYC).", "RPBE single point with a search for lower states in our DFT code, 3 runs (210 to 213 atoms): 14 to 18 s each on one H100.", "r²SCAN displacements of hydrogen in our DFT code, 3 runs (213 atoms): 298 to 390 s each on 16 vCPUs (AMD EPYC)."]}